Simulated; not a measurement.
{"formula": "CaYAu2", "space_group": "P4/mmm", "property": "relaxed structure and formation energy", "method": {"name": "r²SCAN", "program": "our DFT code", "known_error": "On alloys and other crystals with few anions or none in our tests, it missed measured formation enthalpies by 0.05 eV per atom and volumes by 1.5% on average. Its competing phases and elements may have used any of our builds. Put on one zero, their energies agreed within 0.13 meV per atom in nine of ten, but about one magnetic run in fifty ended in another state."}, "notes": ["A learned potential took the relaxation's first steps, and DFT finished it. No distortion of lower symmetry was looked for, except any that an order of spins or orbitals brings, so the crystal may be unstable against one.", "The values with spin–orbit coupling rest on a further run, with no atom moved. All the others leave it out. In our tests on six compounds, our DFT code and VASP differed by 0.01 eV per atom on average in the coupling's effect on the formation energy.", "The hull is built from a list of measured and predicted phases of these elements, in the same method. Most of those were relaxed by a learned potential and then loosely by DFT, which in a few left the potential's cell as it was.", "In our tests the cohesive energies of 22 transition metals missed by 0.4 eV per atom on average, and a compound carries its elements' errors in proportion.", "The states at the Fermi level are averaged over about 0.1 eV.", "The formation energy is relative to fcc Ca, hcp Y (ferromagnetic in r²SCAN, unlike the real metal; the moments lower that metal by about 40 meV per Y atom) and fcc Au."], "caution": "Some of these results are doubtful; see the notes after them.", "values": {"formation_energy_eV_per_atom": -0.874, "energy_above_hull_meV_per_atom": 31, "cohesive_energy_eV_per_atom": 4.14, "band_gap_eV": 0.0, "states_at_fermi_level_per_eV_per_atom": 0.65, "unenhanced_sommerfeld_coefficient_mJ_per_K2_per_mol_of_atoms": 1.54, "density_g_per_cm3": 9.27, "volume_Å3_per_atom": 23.43, "magnetic_order": "none", "formation_energy_with_spin_orbit_eV_per_atom": -0.898, "band_gap_with_spin_orbit_eV": 0.0, "states_at_fermi_level_with_spin_orbit_per_eV_per_atom": 0.51, "dimensions_of_bonding": 3, "is_polar": false, "nearest_neighbours_Å": {"Y–Au": 3.04, "Ca–Au": 3.21}, "neighbours": {"Ca": "8 Au at 3.21 Å, 4 Ca at 3.59 Å and 2 Y at 3.63 Å", "Y": "8 Au at 3.04 Å, 4 Y at 3.59 Å and 2 Ca at 3.63 Å", "Au": "4 Y at 3.04 Å, 4 Ca at 3.21 Å and 5 Au (1 at 3.33 and 4 at 3.59 Å)"}, "lowest_mixture_of_other_formulas": [{"formula": "YAu", "space_group": "Cmcm", "share_of_atoms": 0.5, "formation_energy_eV_per_atom": -0.957, "structure_is_from": "the Materials Project"}, {"formula": "CaAu", "space_group": "P2_1/m", "share_of_atoms": 0.5, "formation_energy_eV_per_atom": -0.853, "structure_is_by_analogy": true}], "energy_above_that_mixture_meV_per_atom": 31}, "structure": {"cell": {"a": 3.594, "c": 7.253}, "sites": [["Ca", "1a", 0, 0, 0], ["Y", "1b", 0, 0, 0.5], ["Au", "2h", 0.5, 0.5, 0.2706]], "relaxed_in": "r²SCAN", "before_relaxation": {"source": "a calculated one from the Alexandria database", "space_group": "P4/mmm", "cell": {"a": 3.633, "c": 7.266}, "sites": [["Ca", "1a", 0, 0, 0], ["Y", "1b", 0, 0, 0.5], ["Au", "2h", 0.5, 0.5, 0.2702]]}}, "notes_on_the_results": {"notes": ["Learned potentials relaxed some other structures of this formula and put them higher, and DFT didn't calculate them, so one may still be lower. The nearest is in space group Fm-3m, and is estimated to lie about 15 meV per atom higher.", "The relaxed crystal is itself among the listed phases, one from Alexandria.", "No lower state came from starting with parallel or opposed spins."]}, "run_times": {"relaxation_and_ground_state": ["The learned potential PET-MAD, first guess at the structure, which DFT may not use (4 atoms): 14 s on 4 vCPUs (Intel Xeon).", "Our DFT code, r²SCAN single point, 15 runs: from 5 s (4 atoms, 100 k-points, spin-polarised) to 21 s (8 atoms, 196 k-points, spin-polarised, light settings) on 4 vCPUs (AMD EPYC), summing to 2.9 min.", "Our DFT code, r²SCAN relaxation (4 atoms, 384 k-points, 4 steps): 11 s on 4 vCPUs (AMD EPYC).", "Our DFT code, r²SCAN relaxation (4 atoms, 2,250 k-points, 5 steps): 15 s on 16 vCPUs (AMD EPYC).", "Our DFT code, r²SCAN single point with band energies (4 atoms, 486 k-points, bands at 234 k-points): 13 s on 4 vCPUs (AMD EPYC).", "Our DFT code, r²SCAN single point with density of states (4 atoms, 1,600 k-points): 15 s on 4 vCPUs (AMD EPYC).", "Our DFT code, r²SCAN+SOC single point with density of states (4 atoms, 1,600 k-points): 18 s on 16 vCPUs (AMD EPYC).", "Together these used 24 vCPU-minutes."]}}